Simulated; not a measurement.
{"formula": "Y3Zn8", "space_group": "Immm", "property": "Bader charges", "method": {"name": "r²SCAN, with Bader's analysis of the density", "program": "our DFT code", "known_error": "In our tests on over 100 crystals, our DFT code's and VASP's mean charges of an element differed by 0.01 e in the median, and by about 0.3 e at most, in perchlorates, where our DFT code's match a calculation with all the electrons."}, "notes": ["Sites are numbered by element in the order of the structure's list, and are given only where an element's atoms differ by 0.05 e or more.", "A Bader charge is not an oxidation state: in a salt it's usually smaller, and in an alloy it also counts how the atoms share the space.", "Our own script averages the atoms' charges, and gives any maximum of the density on a bond between two like atoms of a non-metal or metalloid to those atoms.", "Electrons between the atoms, as in an electride, count as an atom's unless the density has a maximum there."], "values": {"mean_charges_e": {"Y": 1.65, "Zn": -0.62}, "charges_of_unlike_sites_e": {"Zn1": -0.25, "Zn2": -0.8, "Zn3": -0.79, "Zn4": -0.64}, "mean_basin_volumes_Å3": {"Y": 16.5, "Zn": 19.9}}, "structure": {"cell": {"a": 3.658, "b": 4.312, "c": 26.441}, "sites": [["Y", "2a", 0, 0, 0], ["Y", "4j", 0.5, 0, 0.3543], ["Zn", "4i", 0, 0, 0.256], ["Zn", "4i", 0, 0, 0.4518], ["Zn", "4j", 0.5, 0, 0.0951], ["Zn", "4j", 0.5, 0, 0.1892]], "relaxed_in": "r²SCAN", "starting_structure": "a calculated one from the Alexandria database"}, "ground_state": {"method": "r²SCAN", "program": "our DFT code", "energy_above_hull_meV_per_atom": 23, "magnetic_order": "none"}, "run_times": {"this_property": ["Our DFT code, r²SCAN single point with Bader charges (11 atoms, 480 k-points): 12 s on 16 vCPUs (AMD EPYC)."]}}